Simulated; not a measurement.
{"formula": "Fe2PdAu", "space_group": "P4/mmm", "property": "Bader charges", "method": {"name": "r²SCAN, with Bader's analysis of the density", "program": "our DFT code", "known_error": "In our tests on over 100 crystals, our DFT code's and VASP's mean charges of an element differed by 0.01 e in the median, and by about 0.3 e at most, in perchlorates, where our DFT code's match a calculation with all the electrons."}, "notes": ["A Bader charge is not an oxidation state: in a salt it's usually smaller, and in an alloy it also counts how the atoms share the space.", "Our own script averages the atoms' charges, and gives any maximum of the density on a bond between two like atoms of a non-metal or metalloid to those atoms.", "Electrons between the atoms, as in an electride, count as an atom's unless the density has a maximum there.", "The values leave out spin–orbit coupling.", "The remaining notes are on the crystal's structure and ground state.", "r²SCAN puts the magnetic metals Cr, Fe and Co too low in energy beside many of their compounds, so one that has been made can seem unstable, most of all where that element is among its competing phases.", "r²SCAN can give a metal moments that are too large, or that the real one lacks, and can choose the wrong order."], "structure": {"cell": {"a": 3.831, "c": 3.898}, "sites": [["Fe", "2e", 0, 0.5, 0.5], ["Pd", "1a", 0, 0, 0], ["Au", "1c", 0.5, 0.5, 0]], "relaxed_in": "r²SCAN", "starting_structure": "a calculated one from the Alexandria database"}, "values": {"mean_charges_e": {"Fe": 0.61, "Pd": -0.44, "Au": -0.77}, "mean_basin_volumes_Å3": {"Fe": 11.2, "Pd": 16.1, "Au": 18.6}}, "ground_state": {"method": "r²SCAN", "program": "our DFT code", "energy_above_hull_meV_per_atom": 51, "magnetic_order": "ferromagnetic"}, "run_times": {"this_property": ["Our DFT code, r²SCAN single point with Bader charges (4 atoms, 3,456 k-points, spin-polarised): 85 s on 4 vCPUs (Intel Xeon)."]}}